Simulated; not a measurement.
{"formula": "Cu2HgSiSe4", "space_group": "Pmn2_1", "property": "point defect", "of": {"defect": "Li on Hg's site"}, "method": {"name": "HSE06 supercell at one k-point, with the atoms held where r²SCAN left them after a search in PBEsol, and corrected for its size", "program": "VASP 6.6.1, with our DFT code for the band gap and the permittivities, and pydefect 0.10.1 for the correction", "known_error": "Only two deep acceptors' levels were checked, which were 0.06 and 0.13 eV deeper than measured."}, "notes": ["A shallow level's depth isn't the hybrid's own, since the model takes its mass and permittivity from the study in r²SCAN.", "The remaining notes are on the crystal's structure and ground state.", "The ground state's two gaps alone don't show whether spin–orbit coupling has inverted the bands.", "r²SCAN puts Cu's and Ag's filled d levels too high, so such a compound's gap is typically 0.6 to 1.1 eV too narrow, and can close."], "caution": "Some of these results are doubtful; see the notes after them.", "values": {"host_band_gap_eV": 1.05, "stable_charges": [0, -1], "transition_levels": [{"charges": "0/-1", "above_valence_band_eV": 0.04, "below_conduction_band_eV": 1.01, "kind": "shallow acceptor"}]}, "structure": {"cell": {"a": 8.035, "b": 6.81, "c": 6.589}, "sites": [["Cu", "4b", 0.2517, 0.1738, 0], ["Hg", "2a", 0, 0.6493, 0.002], ["Si", "2a", 0, 0.3214, 0.4939], ["Se", "2a", 0, 0.2886, 0.8426], ["Se", "2a", 0, 0.6492, 0.4066], ["Se", "4b", 0.2268, 0.1574, 0.3642]], "relaxed_in": "r²SCAN", "starting_structure": "a calculated one from the Materials Project"}, "ground_state": {"method": "r²SCAN", "program": "our DFT code", "energy_above_hull_meV_per_atom": 0, "magnetic_order": "none"}, "notes_on_the_results": {"notes": ["Charges from +1 to −1 were calculated, in a supercell of 48 atoms whose images lie 9.5 Å apart. There, at one mean-value k-point, away from Γ, VASP relaxed six defect structures with PBEsol, and then, with r²SCAN, the best at each charge that the defect held. A relaxation stops, often at its first step in the second functional, once it is predicted to gain under 4 meV more in the first or 8 meV in the second, and that gain is counted. One that runs out of steps may have up to 50 meV left. The size correction (after Kumagai and Oba) uses a static permittivity of 11.8 to 17.4 by axis, from our DFT code's perturbation theory with r²SCAN. That functional gives this crystal a direct gap of only 0.30 eV, so the permittivity is a rough one, from a coarse k-mesh that avoids the points of high symmetry.", "VASP then ran HSE06 on two of the defect's structures and on the perfect cell, with the atoms held. Those are the states that were stable in r²SCAN or might become so, and the hybrid hasn't tested any other charge. The valence-band top is the perfect cell's highest level, moved by r²SCAN's step from its k-point to the true top, and the gap of 1.0 eV is HSE06's by our DFT code. These values leave out spin–orbit coupling, which narrows the ground state's gap by 0.02 eV.", "As the Fermi level rises through the gap, the defect's charge goes from 0 to −1. (0/−1) is shallow: no deeper state of its hole was found, and a hydrogen-like model with a calculated band mass of 0.55 free-electron masses binds it by roughly 0.037 eV. No positive state was found to be stable in the gap.", "Counting from the valence-band top, the study from r²SCAN's energies, in the same gap, has (0/−1) shallow, about 0.037 eV from the valence-band top by a hydrogen-like model.", "At a charge of −1, it has 4 Se at 2.56 to 2.62 Å, where Hg had 4 Se at 2.67 to 2.72 Å.", "In HSE06 some of the charge is in a band at a charge of 0, so that state is left out.", "These further numbers aren't settled. A state at a charge of 0 isn't counted, since some of the charge is in a band. If it is counted, then by HSE06's own states, at 0 and −1, (0/−1) lies 0.05 eV above the valence-band top. The energy of so spread a hole depends on the cell. At its one k-point, the perfect crystal's highest filled level lies 0.22 eV below the valence-band top, and the hole gains up to 0.12 eV by exchange with itself.", "Places off the site weren't searched at a charge of −1, and so small an ion may lie lower at one. Only the nearest neighbours are listed, so longer bonds may be left out."]}, "run_times": {"this_property": ["Our DFT code, HSE06 single point with band energies (16 atoms, 54 k-points, bands at 1 k-point): 3.5 min on 16 vCPUs (AMD EPYC).", "Our DFT code, r²SCAN single point with band energies (16 atoms, 54 k-points, bands at 4 k-points): 27 s on 4 vCPUs (AMD EPYC).", "Our DFT code, r²SCAN DFPT permittivity and Born charges with their ground state (16 atoms, 36 k-points): 6.0 min on 16 vCPUs (AMD EPYC).", "Our DFT code, r²SCAN DFPT Γ-point phonons with their ground state (16 atoms, 36 k-points): 62 min on 16 vCPUs (AMD EPYC).", "pydefect, finite-size charge corrections, 6 runs: 2 s each on 4 vCPUs, summing to 12 s.", "Its runs, timed or not, include those on the perfect crystal, and the semilocal search for the defect's structures."]}}